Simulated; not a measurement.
{"formula": "BiOBr", "space_group": "P4/nmm", "property": "a U for most anions' p and metals' d shells, and the gap", "method": {"name": "ACBN0, starting from the crystal as relaxed in r²SCAN+rVV10", "program": "Octopus 16.4; Quantum ESPRESSO 7.5", "run_in": "PBEsol+U by ACBN0", "as_run": ["Octopus calculated a U, less its J, for each shell below, from its own orbitals and occupations by ACBN0, self-consistently in PBEsol, without spin or spin–orbit coupling and with no atom moved."], "by_quantity": ["band gap: PBEsol with ACBN0's U's"], "in_general": "ACBN0 gives most anions' p shells and most metals' filled or filling d shells a U, from their Hartree–Fock energy, self-consistently in PBEsol without spin–orbit coupling. Its orbitals aren't orthogonalised, which can change gaps by 1 eV. A magnet starts from its ground state's order, and its orbitals' states aren't searched. On 67 crystals, four magnetic, our tests missed measured gaps by 0.5 eV on average, and by up to 2.4. Octopus calculates the U's and the bands, and Quantum ESPRESSO checks the gap with the same U's. Our own scripts read the gaps from them."}, "notes": ["Octopus calculated a U, less its J, for each shell below, from its own orbitals and occupations by ACBN0, self-consistently in PBEsol, without spin or spin–orbit coupling and with no atom moved.", "The band edges were sought on the k-mesh, and at the ground state's own edges and nearest valleys."], "structure": {"origin_choice": 2, "cell": {"a": 3.919, "c": 8.161}, "sites": [["Bi", "2c", 0.25, 0.25, 0.1525], ["O", "2a", 0.75, 0.25, 0], ["Br", "2c", 0.25, 0.25, 0.6576]], "relaxed_in": "r²SCAN+rVV10", "starting_structure": "a measured one from the Crystallography Open Database"}, "values": {"band_gap_by_ACBN0_in_eV": 2.73, "mean_U_of_the_most_electronegative_anion's_p_shell_by_ACBN0_in_eV": 3.8}, "notes_on_the_results": {"notes": ["Hubbard U: Bi 5d 15.54, Br 4p 2.49 and O 2p 3.79 eV. No other shell gets one. A state counts towards a U by its share on that shell, so the U is smaller, often by half, where the shell's band mixes with another.", "Band gap: those U's give 2.73 eV (Quantum ESPRESSO, which checks it, gives 2.74 eV). It is indirect, and the least direct one is 2.99 eV. In plain PBEsol, on the same structure, the gap is 2.06 eV."]}, "run_times": {"this_calculation": ["Octopus, PBEsol ACBN0 self-consistent DFT+U ground state with a second run without U (6 atoms, 32 k-points, 24×24×48 real-space grid): 3.8 min on 16 vCPUs (Intel Xeon)."]}}